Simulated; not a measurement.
{"series": "Loss of Br from FeBrₙ as a radical, in the gas", "what_changes": "the number of ligands, n", "about": "These values are gathered from the members' own records, and the series may have further members that aren't given here. A pair of members is compared in the methods that have both. The methods disagree on it if two put it in opposite orders, each by more than any stated margin, and it's otherwise too close to tell if one is within that margin. Signs are counted likewise. A percentage is null where the mean size is within the margin. Agreement between methods doesn't show that they're right.", "quantities": [{"quantity": "the reaction's enthalpy at 298 K, in kJ/mol", "methods_and_checks": ["Single points, in Gaussian bases, on PBE0-D3(BJ) structures, with shared vibrational and spin–orbit terms. CCSD(T) is in a triple-zeta basis, with MP2's correction to quadruple zeta. A member may never have been made. The check that follows covers only the members that are marked as within it. On 30 measured transition metals' bond enthalpies (nearly all to F, Cl or methyl, and none of them to Zr or Hf), ωB97M-V is off by a mean of 18 kJ/mol (4.8%), and passes the marks that were set beforehand."], "members": [{"member": "FeBr2", "note": "It's within the check. ωB97M-V's reaction energy is 50 kJ/mol below CCSD(T)'s 449 (both electronic), so the main value is unsure. The methods disagree on the spin of FeBr: the sextet is lower in PBE0-D3(BJ) and r²SCAN-D4. Every value is for the quartet. CCSD(T) is unsure for FeBr, whose T1 diagnostic is 0.105.", "ωB97M-V": 381.6, "PBE0-D3(BJ)": 407.5, "r²SCAN-D4": 408.9, "ωB97M(2)": 395.2, "CCSD(T)": 431.7}, {"member": "FeBr", "note": "It's within the check. ωB97M-V's reaction energy is 40 kJ/mol above CCSD(T)'s 252 (both electronic), so the main value is unsure. The methods disagree on the spin of FeBr: the sextet is lower in PBE0-D3(BJ) and r²SCAN-D4. Every value is for the quartet. CCSD(T) is unsure for FeBr, whose T1 diagnostic is 0.105.", "ωB97M-V": 276.3, "PBE0-D3(BJ)": 287.9, "r²SCAN-D4": 314.4, "ωB97M(2)": 290.3, "CCSD(T)": 236.2}], "agreement": {"margin": 4.0, "all methods": {"on_each_member's_sign": {"agree": 2, "disagree": 0}, "on_each_pair's_order": {"agree": 1, "disagree": 0}}, "PBE0-D3(BJ) against ωB97M-V": {"on_each_member's_sign": {"agree": 2, "disagree": 0}, "on_each_pair's_order": {"agree": 1, "disagree": 0}, "mean_difference": 18.7, "mean_absolute_difference_as_percent_of_the_mean_size": 5.7, "mean_absolute_difference_in_changes_between_members_as_percent_of_their_mean_size": 13.6}, "r²SCAN-D4 against ωB97M-V": {"on_each_member's_sign": {"agree": 2, "disagree": 0}, "on_each_pair's_order": {"agree": 1, "disagree": 0}, "mean_difference": 32.7, "mean_absolute_difference_as_percent_of_the_mean_size": 9.9, "mean_absolute_difference_in_changes_between_members_as_percent_of_their_mean_size": 10.3}, "ωB97M(2) against ωB97M-V": {"on_each_member's_sign": {"agree": 2, "disagree": 0}, "on_each_pair's_order": {"agree": 1, "disagree": 0}, "mean_difference": 13.8, "mean_absolute_difference_as_percent_of_the_mean_size": 4.2, "mean_absolute_difference_in_changes_between_members_as_percent_of_their_mean_size": 0.4}, "CCSD(T) against ωB97M-V": {"on_each_member's_sign": {"agree": 2, "disagree": 0}, "on_each_pair's_order": {"agree": 1, "disagree": 0}, "mean_difference": 5.0, "mean_absolute_difference_as_percent_of_the_mean_size": 13.7, "mean_absolute_difference_in_changes_between_members_as_percent_of_their_mean_size": 85.7}}}, {"quantity": "the length of the bond that breaks, in Å", "methods_and_checks": ["Relaxed in PBE0-D3(BJ), in the DFT code. On 33 measured gas-phase bond lengths, PBE0-D3(BJ) is off by a mean of 0.009 Å (0.5%), and passes the marks that were set beforehand."], "members": [{"member": "FeBr2", "PBE0-D3(BJ)": 2.271}, {"member": "FeBr", "PBE0-D3(BJ)": 2.243}]}]}